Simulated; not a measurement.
{"series": "Zr(CH3NCH2)(N(CH3)2)3* → Zr(N(CH3)2)3* + CH3NCH2*, on the clean faces of conductors", "what_changes": "the face", "about": "These values are gathered from the members' own records, and the series may have further members that aren't given here. A pair of members is compared in the methods that have both. The methods disagree on it if two put it in opposite orders, each by more than any stated margin, and it's otherwise too close to tell if one is within that margin. Signs are counted likewise. A percentage is null where the mean size is within the margin. Agreement between methods doesn't show that they're right.", "quantities": [{"quantity": "the reaction's energy, in eV", "methods_and_checks": ["Plane-wave PAW DFT. rev-vdW-DF2 made the structures and vibrations, from starts that learned potentials proposed, and r²SCAN+rVV10, optB88-vdW and RPBE are single points on those structures. optB88-vdW is close kin to rev-vdW-DF2, so their agreement shows little, and RPBE has no dispersion, so it binds large fragments too weakly. A star marks what is adsorbed. Each fragment is alone in its cell on a clean face, where a film that grows is crowded and rough. Energies are electronic, with no zero-point energy unless they say so. Against 9 binding energies of H, O and small molecules on Ru, Rh and Ir, derived from measurements, the mean absolute error was 0.33 eV (29% of the mean size) in rev-vdW-DF2, 0.49 (43%) in r²SCAN+rVV10, 0.33 (29%) in optB88-vdW and 0.29 (25%) in RPBE. In rev-vdW-DF2, all of them were too strong. RPBE's error is mostly that of NH₃ and two alkanes, which it binds too weakly or not at all. In rev-vdW-DF2, 7 differences between them of over 0.2 eV (0.61 on average) were 25% off, and 100% had the right sign. So rev-vdW-DF2 missed our pass mark (0.2 eV and 25%, with differences under 50% off and 85% right in sign). Trends between faces are barely tested. No measured case had a halogen, a precursor or a large ligand, or was on Mo or a compound. In all 26 whole reactions that were checked against tabulated enthalpies (of metal halides, carbonyls and RuO₄), all four methods put the way from the gaseous precursor to the film too far uphill, by a mean 1.6 to 1.9 eV a molecule (47% to 57% of the mean size). Their spread doesn't show this error, and how it's shared among the steps is unknown."], "members": [{"member": "D0₂₃-ZrAl₃(110)", "rev-vdW-DF2": 0.1, "r²SCAN+rVV10": 0.17, "optB88-vdW": 0.16, "RPBE": 0.04}, {"member": "ZrSi₂(021)", "rev-vdW-DF2": 0.08, "r²SCAN+rVV10": 0.13, "optB88-vdW": 0.13, "RPBE": -0.07}], "agreement": {"margin": 0.05, "all methods but RPBE": {"on_each_member's_sign": {"agree": 2, "disagree": 0}, "on_each_pair's_order": {"agree": 0, "disagree": 0, "too_close_to_tell": 1}}, "all methods": {"on_each_member's_sign": {"agree": 0, "disagree": 1, "too_close_to_tell": 1}, "on_each_pair's_order": {"agree": 0, "disagree": 0, "too_close_to_tell": 1}}, "r²SCAN+rVV10 against rev-vdW-DF2": {"on_each_member's_sign": {"agree": 2, "disagree": 0}, "on_each_pair's_order": {"agree": 0, "disagree": 0, "too_close_to_tell": 1}, "mean_difference": 0.06, "mean_absolute_difference_as_percent_of_the_mean_size": 66.7, "mean_absolute_difference_in_changes_between_members_as_percent_of_their_mean_size": null}, "optB88-vdW against rev-vdW-DF2": {"on_each_member's_sign": {"agree": 2, "disagree": 0}, "on_each_pair's_order": {"agree": 0, "disagree": 0, "too_close_to_tell": 1}, "mean_difference": 0.055, "mean_absolute_difference_as_percent_of_the_mean_size": 61.1, "mean_absolute_difference_in_changes_between_members_as_percent_of_their_mean_size": null}, "RPBE against rev-vdW-DF2": {"on_each_member's_sign": {"agree": 0, "disagree": 1, "too_close_to_tell": 1}, "on_each_pair's_order": {"agree": 0, "disagree": 0, "too_close_to_tell": 1}, "mean_difference": -0.105, "mean_absolute_difference_as_percent_of_the_mean_size": 116.7, "mean_absolute_difference_in_changes_between_members_as_percent_of_their_mean_size": null}}}, {"quantity": "the barrier, as the rise from the reactants to the highest of them, the top and the products, in eV", "methods_and_checks": ["Plane-wave PAW DFT. rev-vdW-DF2 made the structures and vibrations, from starts that learned potentials proposed, and r²SCAN+rVV10, optB88-vdW and RPBE are single points on those structures. optB88-vdW is close kin to rev-vdW-DF2, so their agreement shows little, and RPBE has no dispersion, so it binds large fragments too weakly. A star marks what is adsorbed. Each fragment is alone in its cell on a clean face, where a film that grows is crowded and rough. Energies are electronic, with no zero-point energy unless they say so. Against 15 barriers of small molecules on Ru, Rh, Ir and NiAl, derived from measurements (three are those of functionals that match molecular beams, one of them RPBE), the mean absolute error was 0.41 eV (46% of the mean size) in rev-vdW-DF2, 0.50 (55%) in r²SCAN+rVV10, 0.35 (39%) in optB88-vdW and 0.16 (18%) in RPBE. On average rev-vdW-DF2 put the 7 from the gas 0.56 eV (77%) too low, the 5 splittings on the surface 0.29 eV (31%) too low and the 3 recombinations 0.28 eV (22%) too high. In rev-vdW-DF2, 29 differences between them of over 0.2 eV (0.87 on average) were 58% off, and 86% had the right sign. So rev-vdW-DF2 missed our pass mark (0.2 eV and 25%, with differences under 50% off and 85% right in sign). RPBE met it. Trends between faces are barely tested. No measured case had a halogen, a precursor or a large ligand, or was on Mo or a silicide. In all 26 whole reactions that were checked against tabulated enthalpies (of metal halides, carbonyls and RuO₄), all four methods put the way from the gaseous precursor to the film too far uphill, by a mean 1.6 to 1.9 eV a molecule (47% to 57% of the mean size). Their spread doesn't show this error, and how it's shared among the steps is unknown."], "members": [{"member": "D0₂₃-ZrAl₃(110)", "rev-vdW-DF2": 0.89, "r²SCAN+rVV10": 0.9, "optB88-vdW": 0.93, "RPBE": 1.01}, {"member": "ZrSi₂(021)", "rev-vdW-DF2": 1.29, "r²SCAN+rVV10": 1.44, "optB88-vdW": 1.23, "RPBE": 1.17}], "agreement": {"margin": 0.05, "all methods but RPBE": {"on_each_member's_sign": {"agree": 2, "disagree": 0}, "on_each_pair's_order": {"agree": 1, "disagree": 0}}, "all methods": {"on_each_member's_sign": {"agree": 2, "disagree": 0}, "on_each_pair's_order": {"agree": 1, "disagree": 0}}, "r²SCAN+rVV10 against rev-vdW-DF2": {"on_each_member's_sign": {"agree": 2, "disagree": 0}, "on_each_pair's_order": {"agree": 1, "disagree": 0}, "mean_difference": 0.08, "mean_absolute_difference_as_percent_of_the_mean_size": 7.3, "mean_absolute_difference_in_changes_between_members_as_percent_of_their_mean_size": 35.0}, "optB88-vdW against rev-vdW-DF2": {"on_each_member's_sign": {"agree": 2, "disagree": 0}, "on_each_pair's_order": {"agree": 1, "disagree": 0}, "mean_difference": -0.01, "mean_absolute_difference_as_percent_of_the_mean_size": 4.6, "mean_absolute_difference_in_changes_between_members_as_percent_of_their_mean_size": 25.0}, "RPBE against rev-vdW-DF2": {"on_each_member's_sign": {"agree": 2, "disagree": 0}, "on_each_pair's_order": {"agree": 1, "disagree": 0}, "mean_difference": 0.0, "mean_absolute_difference_as_percent_of_the_mean_size": 11.0, "mean_absolute_difference_in_changes_between_members_as_percent_of_their_mean_size": 60.0}}}]}